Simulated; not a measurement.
{"formula": "CaLaCuSe2S", "space_group": "Cmcm", "property": "spin–orbit splittings at the band edges", "method": {"name": "r²SCAN with spin–orbit coupling", "program": "dft", "known_error": "In our tests on 11 semiconductors with no atom heavier than tellurium, r²SCAN's split-off energies were typically 5% under the measured ones (in Carrier and Wei, arXiv:cond-mat/0403409), while its gaps are usually too narrow, and its spin splittings have had only one test against measurement (Sakano et al., arXiv:1205.3005)."}, "notes": ["The bands, and so the gap, were made self-consistent with spin–orbit coupling, with no atom moved.", "The crystal has an inversion, which with time reversal keeps every level twofold, so no band's spins are split.", "Coordinates of k are in the reciprocal axes of the conventional cell.", "The remaining notes are on the crystal's structure and ground state.", "r²SCAN puts Cu's and Ag's filled d levels too high, so such a compound's gap is typically 0.6 to 1.1 eV too narrow, and can close."], "values": {"r²SCAN_gap_without_the_coupling_eV": 1.42, "r²SCAN_gap_with_the_coupling_eV": 1.39, "valence_top_at": "Γ", "conduction_bottom_at": "zone-boundary point k = (0, 1, 0)", "valence_split_off_energy_eV": 0.072, "valence_spin_splitting_meV": 0, "valence_spin_splitting_coefficient_α_eV_Å": 0, "conduction_spin_splitting_meV": 0, "conduction_spin_splitting_coefficient_α_eV_Å": 0}, "structure": {"cell": {"a": 4.055, "b": 12.943, "c": 10.976}, "sites": [["Ca", "4c", 0, 0.2576, 0.25], ["La", "4a", 0, 0, 0], ["Cu", "4c", 0, 0.5228, 0.25], ["Se", "8f", 0, 0.3496, 0.5848], ["S", "4c", 0, 0.9208, 0.25]], "relaxed_in": "r²SCAN", "starting_structure": "a calculated one from the Open Quantum Materials Database"}, "ground_state": {"method": "r²SCAN", "program": "dft", "energy_above_hull_meV_per_atom": 74, "magnetic_order": "none"}, "notes_on_the_results": {"notes": ["Without the coupling, the valence edge at Γ has three levels within 87 meV. With it, the second pair of levels there lies 51 meV lower than the first, and the third 123 meV lower. That fits one threefold level which the crystal field has split, with a split-off energy of 72 meV, though the levels' orbitals weren't examined.", "Without the coupling, the conduction edge isn't a threefold level that lies clear of the other bands, so it gets no split-off energy."]}, "run_times": {"this_property": ["r²SCAN+SOC single point with band energies (12 atoms, 48 k-points, with a search for the band edges over many further k-points): 24 s on 16 vCPUs (AMD EPYC)."]}}